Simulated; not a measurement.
{"formula": "KPu2F11", "space_group": "Ibam", "property": "altermagnetism and spin splitting", "method": {"name": "r²SCAN+U (U = 1 eV on Pu)", "program": "dft", "known_error": "Its classing of a given order agreed with a second analysis for all 137 antiferromagnets in our tests, so it is as sure as the calculated order and structure."}, "notes": ["The values leave out spin–orbit coupling.", "The remaining notes are on the crystal's structure and ground state.", "The moments on plutonium are the spins alone, without the orbital moment, which opposes the spin and is usually as large or larger. The real moments on plutonium, and their order, may be quite different, or they may vanish.", "An order of f orbitals can distort a crystal far more here than it really does.", "r²SCAN+U can choose the wrong magnetic order, or give one to a crystal that really has none."], "structure": {"cell": {"a": 9.658, "b": 9.756, "c": 11.67}, "sites": [["K", "4a", 0, 0, 0.25], ["Pu", "8j", 0.1617, 0.3371, 0], ["F", "4d", 0.5, 0, 0], ["F", "8j", 0.1882, 0.691, 0], ["F", "16k", 0.0617, 0.2284, 0.1244], ["F", "16k", 0.23, 0.0616, 0.3761]], "relaxed_in": "r²SCAN+U (U = 1 eV on Pu)", "starting_structure": "a calculated one from the Alexandria database"}, "values": {"is_altermagnet": false, "largest_spin_moment_within_a_sphere_μB": 2.65, "best_other_order_less_best_altermagnet_meV_per_magnetic_atom": -2.1}, "ground_state": {"method": "r²SCAN+U", "program": "dft", "energy_above_hull_meV_per_atom": 0, "magnetic_order": "antiferromagnetic"}, "notes_on_the_results": {"notes": ["In the calculated order, spins are opposed in all of the Pu–Pu pairs at 4.46 Å and in all at 5.12 Å. The real crystal's pattern can be another.", "It isn't an altermagnet, since an inversion takes one spin's atoms to the other's, which makes the two spins' bands the same at every k-point. Of the orders that were searched, the best altermagnet lies 2.1 meV per Pu higher. That compares the best order of each sort on the structure and k-points of the search's rougher runs, and so leaves out what each gains by relaxing."]}}